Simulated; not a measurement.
{"formula": "C17H8F3N5", "space_group": "P-1", "property": "orbital make-up of the electronic states", "method": {"name": "r²SCAN+rVV10, with Löwdin's projections of the states", "program": "our DFT code", "known_error": "In our tests on 61 crystals, our DFT code and VASP agreed within 0.05 eV on a centre and 1 point on a share nine times in ten, but another choice of orbitals often changes a share by 10 to 60% of itself, and typically moves a centre by 0.1 eV, or by 0.3 for an early metal's d and 0.7 for a metal's p."}, "notes": ["Our DFT code projects the states on free atoms' orbitals, made orthogonal by Löwdin's method, and our own script averages over energy, so counts and shares are approximate.", "A shell's centre is the mean energy of the middle 80% of its filled states, over all its element's atoms, and its marks are the means around their 10% and 90% points. Its count includes its share of the bonds, so a formally empty shell has one too.", "Energies are from the valence-band top, and states are counted down to −12 eV. A shell may have gaps between its marks, so its centre is a mean and needn't be a level. Weight in a distant band can pull a mark far out, and the centre too.", "The shares of the highest filled and the lowest empty state are means over any states that are degenerate with them. Those within 0.3 eV can differ, since a flatter band nearby can outweigh that state.", "The rest of the states lies in shells that aren't named, such as most elements' outer s, or in no orbital, as between the atoms."], "caution": "Some of these results are doubtful; see the notes after them.", "values": {"filled_shells": {"C 2p": {"electrons_per_atom": 2.6, "centre_eV": -5.54, "lower_mark_eV": -10.2, "upper_mark_eV": -1.7}, "H 1s": {"electrons_per_atom": 0.7, "centre_eV": -6.21, "lower_mark_eV": -10.0, "upper_mark_eV": -3.6}, "N 2p": {"electrons_per_atom": 3.2, "centre_eV": -4.32, "lower_mark_eV": -9.0, "upper_mark_eV": -1.6}, "F 2p": {"electrons_per_atom": 5.1, "centre_eV": -6.65, "lower_mark_eV": -10.2, "upper_mark_eV": -4.9}}, "shares_within_0.3_eV_of_the_valence_band_top_percent": {"C 2p": 58, "N 2p": 40, "the rest": 1}, "shares_within_0.3_eV_of_the_conduction_band_bottom_percent": {"N 2p": 53, "C 2p": 45, "the rest": 2}, "shares_of_the_highest_filled_state_percent": {"C 2p": 56, "N 2p": 42, "the rest": 2}, "shares_of_the_lowest_empty_state_percent": {"N 2p": 58, "C 2p": 39, "the rest": 2}}, "structure": {"cell": {"a": 6.65, "b": 8.435, "c": 13.076, "alpha": 95.49, "beta": 101.31, "gamma": 98.55}, "sites": [["C", "2i", -0.006, 0.0268, 0.2075], ["C", "2i", 0.0774, 0.1277, 0.7501], ["C", "2i", 0.1393, 0.2448, 0.609], ["C", "2i", 0.1421, 0.2396, 0.5004], ["C", "2i", 0.15, 0.5776, 0.919], ["C", "2i", 0.2033, 0.3772, 0.4609], ["C", "2i", 0.2105, 0.3978, 0.6758], ["C", "2i", 0.2209, 0.7082, 0.9975], ["C", "2i", 0.2624, 0.5311, 0.5258], ["C", "2i", 0.2651, 0.538, 0.6341], ["C", "2i", 0.2858, 0.531, 0.8584], ["C", "2i", 0.3085, 0.6667, 0.3718], ["C", "2i", 0.3145, 0.6726, 0.4803], ["C", "2i", 0.372, 0.8239, 0.5436], ["C", "2i", 0.4242, 0.7903, 0.0137], ["C", "2i", 0.4426, 0.2573, 0.0488], ["C", "2i", 0.4892, 0.6118, 0.8729], ["H", "2i", -0.0081, 0.5121, 0.9035], ["H", "2i", 0.0923, 0.1234, 0.4519], ["H", "2i", 0.1173, 0.7456, 0.0459], ["H", "2i", 0.2065, 0.3727, 0.378], ["H", "2i", 0.2837, 0.1942, 0.0351], ["H", "2i", 0.311, 0.653, 0.6838], ["H", "2i", 0.4081, 0.4307, 0.1745], ["H", "2i", 0.4791, 0.8915, 0.0756], ["N", "2i", 0.0703, 0.1124, 0.6468], ["N", "2i", 0.1461, 0.2574, 0.8188], ["N", "2i", 0.2135, 0.3913, 0.7809], ["N", "2i", 0.2984, 0.6568, 0.2816], ["N", "2i", 0.4182, 0.9445, 0.5997], ["F", "2i", 0.0156, 0.9963, 0.8961], ["F", "2i", 0.1262, 0.863, 0.7741], ["F", "2i", 0.1903, 0.0925, 0.255]], "relaxed_in": "r²SCAN+rVV10", "starting_structure": "a measured one from the Crystallography Open Database"}, "ground_state": {"method": "r²SCAN+rVV10", "program": "our DFT code", "energy_above_hull_meV_per_atom": 384, "magnetic_order": "none"}, "notes_on_the_results": {"notes": ["What a shell has below the lowest energy that is counted, as in the 2s bands of N, O and F, is left out, so its count can be short. That limit may run through a band here, so the marks and centres of C 2p, H 1s and F 2p may depend on it.", "The remaining notes are on the crystal's structure and ground state.", "In our tests on crystals of molecules, so narrow a gap in r²SCAN+rVV10 was typically 25 to 40% narrower than HSE06's, which may itself be too narrow."]}, "run_times": {"this_property": ["Our DFT code, r²SCAN+rVV10 single point with density of states (66 atoms, 36 k-points, 315-point k-mesh for the density of states): 6.0 min on 16 vCPUs (Intel Xeon)."]}}